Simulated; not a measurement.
{"formula": "LuPtBi", "space_group": "F-43m", "property": "relaxed structure and ground state", "method": {"name": "revPBE+D3", "program": "dft", "in_general": "The crystal is relaxed with density functional theory in a plane-wave PAW code, using revPBE+D3, with spin. That is revPBE, a GGA functional, with the D3(BJ) correction for dispersion forces. DFT starts from a learned potential's guess (PET-MAD or PET-OMat) where that lies near the starting structure, and from the starting structure too where the guess goes far. A few collinear magnetic orders are tried wherever a moment survives, and the relaxation keeps the starting symmetry unless such an order lowers it. All this is at 0 K, for perfectly ordered crystals, without zero-point energy, spin–orbit coupling or a Hubbard U."}, "values": {"volume_Å3_per_atom": 23.59, "density_g_per_cm3": 13.59, "formation_energy_eV_per_atom": -0.924, "band_gap_eV": 0.0, "magnetic_order": "none"}, "structure": {"cell": {"a": 6.566}, "sites": [["Lu", "4a", 0, 0, 0], ["Pt", "4c", 0.25, 0.25, 0.25], ["Bi", "4b", 0.5, 0.5, 0.5]], "relaxed_in": "revPBE+D3", "starting_structure": "a calculated one from the Materials Project", "before_relaxation": {"space_group": "F-43m", "cell": {"a": 6.612}, "sites": [["Lu", "4a", 0, 0, 0], ["Pt", "4c", 0.25, 0.25, 0.25], ["Bi", "4b", 0.5, 0.5, 0.5]]}}, "notes_on_the_results": {"notes": ["Relaxed LuPtBi: space group F-43m, 3 atoms in the primitive cell, 23.59 Å³ per atom, 13.59 g/cm³", "Neighbours: Lu has 4 Pt at 2.84 Å and 6 Bi at 3.28 Å. Pt has 4 Lu at 2.84 Å and 4 Bi at 2.84 Å. Bi has 4 Pt at 2.84 Å and 6 Lu at 3.28 Å.", "Formation energy: −0.924 eV per atom, from hcp Lu (space group P6_3/mmc), fcc Pt (space group Fm-3m) and rhombohedral Bi (space group R-3m).", "Magnetism: no moments. No lower state came from starting with parallel spins.", "Band gap (revPBE+D3): none, as the valence and conduction bands overlap, by at least 0.13 eV. The density of states at the Fermi level, averaged over about 0.1 eV, is 0.04 per eV per atom."]}, "run_times": {"this_calculation": ["revPBE+D3 single point, 4 runs (3 atoms): from 4 s (432 k-points, light settings) to 7 s (432 k-points, spin-polarised, light settings) on 4 vCPUs (AMD EPYC), summing to 20 s.", "revPBE+D3 relaxation, 2 runs (3 atoms, 4 steps): 6 s (8×8×8 k-mesh) and 11 s (14×14×14 k-mesh) on 4 vCPUs (AMD EPYC).", "revPBE+D3 single point with band energies, 4 runs (3 atoms, 9×9×9 k-mesh): from 6 s (bands at 16 k-points) to 14 s (bands at 333 k-points) on 4 vCPUs (AMD EPYC), summing to 33 s.", "s-dftd3, D3 dispersion energies at several volumes (3 atoms): 1 s on 4 vCPUs (AMD EPYC).", "Together these used 4.7 vCPU-minutes."]}}